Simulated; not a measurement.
{"formula": "MnRuAs4", "space_group": "P2/m", "property": "magnetic ground state among collinear orders", "method": {"name": "r²SCAN", "program": "dft", "known_error": "On metals of V to Ni other than oxides and halides in our tests, it told rightly whether a magnet has a net moment or is an antiferromagnet in 82 of 96, made strong magnets' net moments 14% too large on average, and gave moments to 13 of 22 that have no magnetic order. Its competing phases and elements may have used any of our builds. Put on one zero, their energies agreed within 0.13 meV per atom in nine of ten, but about one magnetic run in fifty ended in another state."}, "notes": ["The moments are spins alone, and a site's is that within a sphere whose radius is about 0.4 of its atom's shortest bond.", "A label such as As1 counts that element's sites, in the structure's order.", "Plain r²SCAN's moments in the antiferromagnetic metals that we tested were about right where the measured ones are large, but 1 to 2 μB too high where those are about 2 μB or less. Plain r²SCAN also gives moments, small or large, to many metals that have no magnetic order."], "caution": "Some of these results are doubtful; see the notes after them.", "values": {"magnetic_order": "antiferromagnetic", "kind_of_order_is_decided_in_this_method": true, "net_moment_μB_per_formula_unit": 0.0, "site_moments_μB": {"Mn": [2.99, -2.99], "As1": [0.06, -0.06]}, "list_of_orders": [{"order": "the ground state's order (spins opposed in all of the Mn–Mn pairs at 3.08 Å, none at 5.36 Å, none at 6.16 Å and all at 6.19 Å)", "energy_meV_per_magnetic_atom": -39}, {"order": "spins opposed in half of the Mn–Mn pairs at 3.08 Å, half at 5.36 Å, all at 6.16 Å and 2/3 at 6.19 Å", "energy_meV_per_magnetic_atom": -38}, {"order": "spins opposed in half of the Mn–Mn pairs at 3.08 Å, none at 5.36 Å, all at 6.16 Å and 2/3 at 6.19 Å", "energy_meV_per_magnetic_atom": -34}, {"order": "spins opposed in half of the Mn–Mn pairs at 3.08 Å, none at 5.36 Å, all at 6.16 Å and half at 6.19 Å", "energy_meV_per_magnetic_atom": -31}, {"order": "parallel spins", "energy_meV_per_magnetic_atom": 0}]}, "structure": {"cell": {"a": 5.41, "b": 3.07, "c": 6.217, "beta": 90.08}, "sites": [["Mn", "1a", 0, 0, 0], ["Ru", "1h", 0.5, 0.5, 0.5], ["As", "2m", 0.1734, 0, 0.6292], ["As", "2n", 0.3272, 0.5, 0.1326]], "relaxed_in": "r²SCAN", "starting_structure": "a calculated one from the Open Quantum Materials Database"}, "ground_state": {"method": "r²SCAN", "program": "dft", "energy_above_hull_meV_per_atom": 44}, "notes_on_the_results": {"notes": ["By their coarse meshes of k-points, the list's energies can be several meV off.", "Spins are opposed in all of the Mn–Mn pairs at 3.07 Å. The spins form alternating (011) layers, 2.8 Å apart.", "This is the lowest state found from 17 collinear starts. The list's distances and energies, per Mn, are from rougher runs with fewer k-points, on the structure relaxed from parallel spins. With the two compared states relaxed and with the full k-points, this state lies 57 meV per Mn below parallel spins. The list leaves out further states, from −27 up.", "By our own fit to the orders' energies, the couplings compete. So a non-collinear order, which this search leaves out, is likely to be lower."]}}